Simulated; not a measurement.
{"formula": "TaV2P", "space_group": "Cmcm", "property": "orbital make-up of the electronic states", "method": {"name": "r²SCAN, with Löwdin's projections of the states", "program": "our DFT code", "known_error": "In our tests on 61 crystals, our DFT code and VASP agreed within 0.05 eV on a centre and 1 point on a share nine times in ten, but another choice of orbitals often changes a share by 10 to 60% of itself, and typically moves a centre by 0.1 eV, or by 0.3 for an early metal's d and 0.7 for a metal's p."}, "notes": ["Our DFT code projects the states on free atoms' orbitals, made orthogonal by Löwdin's method, and our own script averages over energy, so counts and shares are approximate.", "A shell's centre is the mean energy of the middle 80% of its filled states, over all its element's atoms, and its marks are the means around their 10% and 90% points. Its count includes its share of the bonds, so a formally empty shell has one too.", "Energies are from the Fermi level, and states are counted down to −17 eV. A shell may have gaps between its marks, so its centre is a mean and needn't be a level. Weight in a distant band can pull a mark far out, and the centre too.", "Densities of states are of both spins, and are converged to about 5%, except beside narrow peaks and in dips. Those at the Fermi level are averaged over about 0.1 eV, so beside a steep edge they take in its tail.", "The rest of the states lies in shells that aren't named, such as most elements' outer s, or in no orbital, as between the atoms. Most metals' empty p shells aren't projected on, so their neighbours' counts and shares take in part of that weight.", "These states are calculated without spin–orbit coupling, which would split Ta 5d."], "structure": {"cell": {"a": 3.277, "b": 9.202, "c": 7.361}, "sites": [["Ta", "4c", 0, 0.0439, 0.25], ["V", "8f", 0, 0.351, 0.0514], ["P", "4c", 0, 0.7592, 0.25]], "relaxed_in": "r²SCAN", "starting_structure": "a calculated one from the Alexandria database"}, "values": {"filled_shells": {"Ta 5d": {"electrons_per_atom": 4.2, "centre_eV": -2.69, "lower_mark_eV": -6.4, "upper_mark_eV": -1.0}, "V 3d": {"electrons_per_atom": 4.0, "centre_eV": -2.1, "lower_mark_eV": -5.3, "upper_mark_eV": -0.6}, "P 3p": {"electrons_per_atom": 3.7, "centre_eV": -5.48, "lower_mark_eV": -7.0, "upper_mark_eV": -3.0}}, "states_at_the_fermi_level_per_eV_per_atom": 0.49, "mean_states_per_eV_per_atom_in_ranges_from_the_fermi_level": {"−1.5 to 0 eV": 0.65, "−0.3 to 0 eV": 0.42, "0 to 0.3 eV": 0.69, "0 to 1.5 eV": 0.83}, "shares_at_the_fermi_level_percent": {"V 3d": 73, "Ta 5d": 20, "P 3p": 1, "the rest": 6}, "states_at_the_fermi_level_per_eV_per_atom_of_its_element": {"Ta 5d": 0.38, "V 3d": 0.71, "P 3p": 0.028}}, "ground_state": {"method": "r²SCAN", "program": "our DFT code", "energy_above_hull_meV_per_atom": 0, "magnetic_order": "none"}, "notes_on_the_results": {"notes": ["Within 1.5 eV of the Fermi level the density of states, per eV and atom and averaged over about 0.1 eV, is highest (1.27) at the upper end of that range. Within 1.5 eV of the Fermi level it is lowest (0.39) at −0.25 eV."]}, "run_times": {"this_property": ["Our DFT code, r²SCAN single point with density of states (8 atoms, 720 k-points, 3,969-point k-mesh for the density of states): 23 s on 16 vCPUs (AMD EPYC)."]}}